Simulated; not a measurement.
{"formula": "La8MgAg2", "space_group": "C2/m", "property": "optical response and colour of a metal", "method": {"name": "r²SCAN", "program": "dft", "known_error": "In our tests on 21 metals, its reflectance near 633 nm missed the measured one by 4 percentage points in the median, but by 19 to 28 in copper, TiN and AuAl₂, and in an earlier test by 38 in VN."}, "notes": ["The spectrum is that of independent particles, without local fields or spin–orbit coupling. The free electrons' damping isn't calculated, but taken as 0.1 eV. The transitions between bands are smeared by 0.1 eV, and their lifetimes, which would smooth peaks and dips, are left out.", "A reflectance is a flat surface's at normal incidence, and the colour is that of its mirror reflection in daylight. They and ε are means over polarisations. The film is free-standing and has that mean ε, and the sunlight is AM1.5G. The sphere is far smaller than the wavelength, and a value for a range is a mean over photon energy.", "r²SCAN misplaces the f levels of La, so the transitions from or to them are unreliable.", "The lowest plasmon is taken as the first energy at which ε₁ rises through zero with an ε₂ under 2, or under 5 if that zero is sharp. The strongest peak of energy loss can lie far higher. Over 8 eV ε₁ often grazes zero, so the plasmon can be many eV wide, and another zero could have counted. Its energy hasn't been tested against measurement."], "values": {"unscreened_plasma_energy_of_free_electrons_eV": 2.56, "least_unscreened_plasma_energy_over_polarisations_eV": 2.3, "polarisation_of_plasmon_and_onset": "in the direction in which the crystal conducts best", "lowest_plasmon_eV": 10.24, "interband_onset_eV": null, "reflectance_percent": {"450 nm": 62, "550 nm": 69, "633 nm": 70, "650 nm": 69}, "permittivity_at_633_nm": {"ε1": -14, "ε2": 21}, "interband_ε2": {"0.5 eV": 93, "0.75 eV": 63, "1 eV": 49, "1.25 eV": 41, "1.5 eV": 33, "2 eV": 20, "3 eV": 8.3, "5 eV": 3.7}, "plasmonic_quality_−ε1/ε2_at_633_nm": 0.67, "colour_CIELAB": {"L*": 86, "a*": -1, "b*": 5, "C*": 5}, "sunlight_absorbed_by_an_opaque_piece_percent": 32, "daylight_through_a_10_nm_film_percent": 24, "width_of_hyperbolic_range_eV": 0.0, "absorption_of_a_small_sphere_in_water_um2_per_um3": {"400 to 700 nm": 19, "700 to 1350 nm": 3.8}, "mean_interband_ε2_from_800_to_2500_nm": 53}, "structure": {"cell": {"a": 16.883, "b": 5.598, "c": 8.898, "beta": 120.88}, "sites": [["La", "4i", 0.0985, 0, 0.4606], ["La", "4i", 0.1842, 0, 0.9602], ["La", "4i", 0.3536, 0, 0.787], ["La", "4i", 0.4286, 0, 0.2705], ["Mg", "2a", 0, 0, 0], ["Ag", "4i", 0.2715, 0, 0.3732]], "relaxed_in": "r²SCAN", "starting_structure": "a calculated one from the Alexandria database"}, "ground_state": {"method": "r²SCAN", "program": "dft", "energy_above_hull_meV_per_atom": 28, "magnetic_order": "none"}, "notes_on_the_results": {"notes": ["The free electrons' plasma energy is 2.56 eV (2.7 along b, 2.6 nearly perpendicular to the bc plane and 2.3 at 8° from c). The plasmon is given for light polarised in the direction in which the crystal conducts best. With the transitions between bands, the lowest plasmon lies at 10.24 eV, where that polarisation's ε₁ rises through zero and ε₂, with the free electrons' part, is 0.51.", "For light polarised in the direction in which the crystal conducts best, the ε₂ of the transitions between bands is already over 1 at 0.3 eV, the lowest energy that is looked at, so no onset is given. A clear window, in which it stays under 1 just above the plasmon, is looked for only where the plasmon lies under 5 eV.", "The absorption of a small sphere of it in water has no strong, clear peak between 0.5 and 5 eV, but rises to 133 μm² per μm³ by 5 eV. The sphere's plasmon needs ε₁ near −3.5 and a small ε₂."]}, "run_times": {"this_property": ["r²SCAN single point with independent-particle optics (11 atoms, 200 k-points, 100-point k-mesh for the optics, 263 bands, k·p interpolation between the k-points): 86 s on 16 vCPUs (AMD EPYC)."]}}